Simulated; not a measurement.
{"formula": "C4H12Cu3Mo2N2O10", "space_group": "P-1", "property": "electric field gradients and quadrupole couplings", "method": {"name": "r²SCAN+U+rVV10 (U = 2.7 eV on Mo)", "program": "dft", "known_error": "In our tests on 74 crystals, none a known magnet or with a U, 83 quadrupole couplings lay typically 10% from the measured ones, but small ones can be far off, and in four salts with nearly degenerate d orbitals Fe's Mössbauer splittings were mostly 1.6 to 3 times too large."}, "notes": ["The gradients are for atoms at rest. Vzz is the tensor's principal value of largest size. A coupling is the size of eQVzz/h, for the isotope's tabulated quadrupole moment Q (Stone, IAEA, INDC(NDS)-0833, 2021). A site's number counts its element's sites in the structure's order.", "The gradients are those of the magnetic state, whose order, uneven filling of the orbitals or slight distortion can give a site a gradient or an asymmetry that the structure's symmetry forbids. Where it makes a site's atoms differ, the largest is given. An NQR line leaves out the hyperfine field of that order, which would split it.", "Our tests had no ²H, and no ¹⁴N in a molecule. Where water or a CH₃, NH₃ or NH₄ group turns, a measured coupling is an average, and can be far smaller.", "The remaining notes are on the crystal's structure and ground state.", "r²SCAN binds monovalent Cu in oxides too weakly against divalent Cu and the metal, by about 0.1 eV for each Cu atom in our test against measurement. So it makes Cu₂O unstable against CuO and Cu, though the real one is stable.", "r²SCAN+U+rVV10 can choose the wrong magnetic order, or give one to a crystal that really has none."], "caution": "Some of these results are doubtful; see the notes after them.", "values": {"sites": {"N": {"Vzz_1e21_V_per_m2": -5.4, "asymmetry": 0.36, "isotope": "14N", "quadrupole_coupling_size_MHz": 2.67, "highest_NQR_line_MHz": 2.24}, "H1": {"Vzz_1e21_V_per_m2": 2.64, "asymmetry": 0.07, "isotope": "2H", "quadrupole_coupling_size_MHz": 0.182, "highest_NQR_line_MHz": 0.14}, "H2": {"Vzz_1e21_V_per_m2": 2.61, "asymmetry": 0.05, "isotope": "2H", "quadrupole_coupling_size_MHz": 0.18, "highest_NQR_line_MHz": 0.137}, "H3": {"Vzz_1e21_V_per_m2": 2.64, "asymmetry": 0.05, "isotope": "2H", "quadrupole_coupling_size_MHz": 0.182, "highest_NQR_line_MHz": 0.139}, "H4": {"Vzz_1e21_V_per_m2": 2.88, "asymmetry": 0.08, "isotope": "2H", "quadrupole_coupling_size_MHz": 0.199, "highest_NQR_line_MHz": 0.153}, "H5": {"Vzz_1e21_V_per_m2": 3.78, "asymmetry": 0.01, "isotope": "2H", "quadrupole_coupling_size_MHz": 0.261, "highest_NQR_line_MHz": 0.197}, "H6": {"Vzz_1e21_V_per_m2": 2.65, "asymmetry": 0.06, "isotope": "2H", "quadrupole_coupling_size_MHz": 0.183, "highest_NQR_line_MHz": 0.14}, "Cu1": {"Vzz_1e21_V_per_m2": -11.8, "asymmetry": 0.06, "Vzz_axis": "at 89° to its shortest bond (to O)", "isotope": "63Cu", "quadrupole_coupling_size_MHz": 62.6, "highest_NQR_line_MHz": 31.3}, "Cu2": {"Vzz_1e21_V_per_m2": -15.5, "asymmetry": 0.52, "Vzz_axis": "at 84° to its shortest bond (to O)", "isotope": "63Cu", "quadrupole_coupling_size_MHz": 82.2, "highest_NQR_line_MHz": 42.9}, "Mo": {"Vzz_1e21_V_per_m2": 7.12, "asymmetry": 0.3, "isotope": "95Mo", "quadrupole_coupling_size_MHz": 3.79, "highest_NQR_line_MHz": 1.12}, "C1": {"Vzz_1e21_V_per_m2": 2.89, "asymmetry": 0.45}, "C2": {"Vzz_1e21_V_per_m2": 2.79, "asymmetry": 0.46}, "O1": {"Vzz_1e21_V_per_m2": 8.5, "asymmetry": 0.31, "isotope": "17O", "quadrupole_coupling_size_MHz": 5.26, "highest_NQR_line_MHz": 1.55}, "O2": {"Vzz_1e21_V_per_m2": -4.71, "asymmetry": 0.76, "isotope": "17O", "quadrupole_coupling_size_MHz": 2.92, "highest_NQR_line_MHz": 0.803}, "O3": {"Vzz_1e21_V_per_m2": -2.51, "asymmetry": 0.61, "isotope": "17O", "quadrupole_coupling_size_MHz": 1.55, "highest_NQR_line_MHz": 0.438}, "O4": {"Vzz_1e21_V_per_m2": 4.32, "asymmetry": 0.84, "isotope": "17O", "quadrupole_coupling_size_MHz": 2.68, "highest_NQR_line_MHz": 0.727}, "O5": {"Vzz_1e21_V_per_m2": -0.93, "asymmetry": 0.35, "isotope": "17O", "quadrupole_coupling_size_MHz": 0.576, "highest_NQR_line_MHz": 0.169}}}, "structure": {"cell": {"a": 5.643, "b": 5.658, "c": 9.355, "alpha": 95.13, "beta": 91.89, "gamma": 100.23}, "sites": [["N", "2i", 0.0943, 0.518, 0.6492], ["H", "2i", 0.0776, 0.824, 0.4379], ["H", "2i", 0.0923, 0.1934, 0.3231], ["H", "2i", 0.242, 0.2138, 0.5759], ["H", "2i", 0.2521, 0.637, 0.6386], ["H", "2i", 0.2904, 0.4033, 0.0953], ["H", "2i", 0.275, 0.4777, 0.3771], ["Cu", "1a", 0, 0, 0], ["Cu", "2i", 0.1253, 0.4631, 0.8569], ["Mo", "2i", 0.4692, 0.9451, 0.1843], ["C", "2i", 0.0906, 0.3002, 0.549], ["C", "2i", 0.1036, 0.3598, 0.3932], ["O", "2i", 0.1256, 0.3546, 0.0545], ["O", "2i", 0.141, 0.904, 0.168], ["O", "2i", 0.361, 0.8348, 0.9158], ["O", "2i", 0.427, 0.337, 0.8253], ["O", "2i", 0.4656, 0.929, 0.6412]], "relaxed_in": "r²SCAN+U+rVV10 (U = 2.7 eV on Mo)", "starting_structure": "a measured one from the Crystallography Open Database"}, "ground_state": {"method": "r²SCAN+U+rVV10", "program": "dft", "energy_above_hull_meV_per_atom": 199, "magnetic_order": "antiferromagnetic"}, "notes_on_the_results": {"notes": ["By Löwdin's projections, Cu1's d orbitals hold 9.28 electrons, and dxy + dx²−y² − (dxz + dyz)/2 − dz² is −0.60, with z along the axis of Vzz; Cu2's d orbitals hold 9.30 electrons, and dxy + dx²−y² − (dxz + dyz)/2 − dz² is −0.57, with z along the axis of Vzz. These counts move charge from anions to cations, so they compare only between sites with like neighbours, and to about 0.03 electron. A positive imbalance makes Vzz more positive, but uneven p orbitals, which aren't counted, often outweigh it.", "Where the asymmetry is near 1, Vzz's sign and axis say little.", "The remaining notes are on the crystal's structure and ground state.", "The crystal has moments on Cu, which has no U, and in our tests on such compounds the gap in r²SCAN+U+rVV10 was typically a third of HSE06's."]}, "run_times": {"this_property": ["r²SCAN+U+rVV10 single point with electric field gradients (66 atoms, 72 k-points, spin-polarised): 89 s on 16 vCPUs (AMD EPYC).", "r²SCAN+U+rVV10 single point (66 atoms, 72 k-points, spin-polarised): 3.0 min on 16 vCPUs (AMD EPYC).", "Together these used 71 vCPU-minutes."]}}